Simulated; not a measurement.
{"formula": "Mn3SbO8", "space_group": "P6_3mc", "property": "Mössbauer parameters", "of": {"nucleus": "121Sb"}, "method": {"name": "r²SCAN", "program": "dft", "known_error": "In our tests its isomer shifts missed 16 measured ones by 0.5 mm/s on average, and its quadrupole couplings missed 83 measured ones of various elements, three of them Sb's, by 10% in the median."}, "notes": ["The parameters are for atoms at rest. Velocities are for the γ ray of 37.13 keV. They are calculated without the U, on the structure and in the magnetic order that r²SCAN+U gave. The coupling is eQVzz, for the ground level's tabulated quadrupole moment Q of −543 mb (Stone, IAEA, INDC(NDS)-0833, 2021).", "The hyperfine field rests on the calculated magnetic order, leaves out its orbital and dipolar parts, and isn't given as a value. At Sb in Pd₂MnSb it was 15% too large (Phys. Rev. C 13, OSTI 7362589).", "The isomer shift is against InSb, from the density at the nucleus by a straight line that is fitted to the measured shifts of 16 sites. In our tests that line put InSb itself at +0.47 mm/s, and not at zero. How well it ranks similar crystals hasn't been tested.", "Spin–orbit coupling is left out, which can move the gradients at and beside Sb. In our tests it moved some heavy elements' by next to nothing, and Bi's in Bi₂Se₃ by over half.", "The gradients are those of the magnetic state, whose order, uneven filling of the orbitals or slight distortion can give a site a gradient or an asymmetry that the structure's symmetry forbids.", "The remaining notes are on the crystal's structure and ground state.", "r²SCAN+U can choose the wrong magnetic order, or give one to a crystal that really has none."], "caution": "The crystal's structure or ground state is in some doubt; see the notes after the results.", "values": {"sites": {"Sb": {"isomer_shift_mm_per_s": 7.2, "quadrupole_coupling_mm_per_s": 2.16, "Vzz_1e21_V_per_m2": -4.94, "asymmetry": 0, "Vzz_axis": "along c", "contact_hyperfine_field_T": null}}}, "structure": {"cell": {"a": 5.798, "c": 9.207}, "sites": [["Mn", "6c", 0.1676, 0.8324, 0], ["Sb", "2b", "1/3", "2/3", 0.277], ["O", "2a", 0, 0, 0.0951], ["O", "2b", "1/3", "2/3", 0.8999], ["O", "6c", 0.1664, 0.8336, 0.3888], ["O", "6c", 0.4814, 0.5186, 0.1269]], "relaxed_in": "r²SCAN+U (U = 1.7 eV on Mn)", "starting_structure": "a calculated one from the Alexandria database"}, "ground_state": {"method": "r²SCAN+U", "program": "dft", "energy_above_hull_meV_per_atom": 95, "magnetic_order": "ferromagnetic"}, "notes_on_the_results": {"notes": ["At Sb the calculation gives a contact hyperfine field of +85.0 T, counted as positive along the crystal's net spin moment.", "By Löwdin's projections, Sb's valence shell holds 1.02 s and 1.75 p electrons, of which the p orbital along the axis of Vzz holds 0.60 electrons, and the two across it 0.57 each on average. These counts move charge from anions to cations, so they compare only between sites with like neighbours, and to about 0.03 electron. In our tests an imbalance of under 0.2 electron followed the gradient poorly. In a few test crystals an s electron was worth about −19 mm/s of shift, and a p electron +1.", "The remaining notes are on the crystal's structure and ground state.", "The electrons with a U may settle in several states, and this is the lowest that a search found in this cell.", "The ground state's Fermi level lies about 0.5 eV above a gap of about 1.4 eV, with 2 electrons between them for every 24 atoms.", "The crystal comes out as a metal with its U, which suits insulators: a U favours moments, and an order of charges or orbitals that would open a gap can be missed."]}, "run_times": {"this_property": ["r²SCAN single point (24 atoms, 48 k-points, spin-polarised): 58 s on 4 vCPUs (AMD EPYC).", "r²SCAN single point, 2 runs (24 atoms, 486 k-points, spin-polarised): 93 to 94 s each on 16 vCPUs (AMD EPYC).", "r²SCAN single point with electric field gradients, 2 runs (24 atoms, spin-polarised): 80 s (486 k-points) and 2.0 min (847 k-points) on 16 vCPUs (AMD EPYC).", "Together these used 1.8 vCPU-hours."]}}